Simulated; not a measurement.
{"formula": "Ca11Sb10", "space_group": "I4/mmm", "property": "Bader charges", "method": {"name": "r²SCAN+rVV10, with Bader's analysis of the density", "program": "our DFT code", "known_error": "In our tests on over 100 crystals, our DFT code's and VASP's mean charges of an element differed by 0.01 e in the median, and by about 0.3 e at most, in perchlorates, where our DFT code's match a calculation with all the electrons."}, "notes": ["Sites are numbered by element in the order of the structure's list, and are given only where an element's atoms differ by 0.05 e or more.", "A Bader charge is not an oxidation state: in a salt it's usually smaller, and in an alloy it also counts how the atoms share the space.", "Our own script averages the atoms' charges, and gives any maximum of the density on a bond between two like atoms of a non-metal or metalloid to those atoms.", "Electrons between the atoms, as in an electride, count as an atom's unless the density has a maximum there.", "The values leave out spin–orbit coupling.", "The remaining notes are on the crystal's structure and ground state.", "A real form can lie above another if it is made at high pressure or temperature. DFT can also misrank two forms, as r²SCAN puts rutile above anatase, and hcp Co above bcc."], "caution": "The crystal's structure or ground state is in some doubt; see the notes after the results.", "values": {"mean_charges_e": {"Ca": 1.39, "Sb": -1.53}, "charges_of_unlike_sites_e": {"Sb1": -2.03, "Sb2": -2.11, "Sb3": -0.75, "Sb4": -1.99, "Sb5": -1.42}, "mean_basin_volumes_Å3": {"Ca": 15.3, "Sb": 44.8}}, "structure": {"cell": {"a": 11.94, "c": 17.297}, "sites": [["Ca", "4e", 0, 0, 0.3359], ["Ca", "8h", 0.1644, 0.1644, 0], ["Ca", "16n", 0, 0.2517, 0.189], ["Ca", "16n", 0, 0.3389, 0.3965], ["Sb", "4d", 0, 0.5, 0.25], ["Sb", "4e", 0, 0, 0.1282], ["Sb", "8h", 0.3752, 0.3752, 0], ["Sb", "8i", 0.3484, 0, 0], ["Sb", "16m", 0.2069, 0.2069, 0.3237]], "relaxed_in": "r²SCAN+rVV10", "starting_structure": "a calculated one from the Materials Project"}, "ground_state": {"method": "r²SCAN+rVV10", "program": "our DFT code", "energy_above_hull_meV_per_atom": 11, "magnetic_order": "none"}, "notes_on_the_results": {"notes": ["The remaining notes are on the crystal's structure and ground state.", "The crystal lies 11 meV per atom above another structure of this formula, one built by analogy with a form of Ba₁₁Sb₁₀, in space group Immm.", "Spin–orbit coupling takes the ground state's density of states at the Fermi level from 0.25 to 0.19 per eV per atom."]}, "run_times": {"this_property": ["Our DFT code, r²SCAN+rVV10 single point with Bader charges (42 atoms, 75 k-points): 46 s on 16 vCPUs (AMD EPYC)."]}}